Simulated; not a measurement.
{"formula": "Y3PdSi3", "space_group": "C2/m", "property": "relaxed structure and formation energy", "method": {"name": "r²SCAN", "program": "dft", "known_error": "On alloys and other crystals with few anions or none in our tests, it missed measured formation enthalpies by 0.05 eV per atom and volumes by 1.5% on average. Its competing phases and elements may have used one too. Put on one zero, their energies agreed within 0.13 meV per atom in nine of ten, but about one magnetic run in fifty ended in another state."}, "notes": ["A learned potential took the relaxation's first steps, and DFT finished it. No distortion of lower symmetry was looked for, except any that an order of spins or orbitals brings, so the crystal may be unstable against one.", "The hull is built from a list of measured and predicted phases of these elements, in the same method. Most of those were relaxed by a learned potential and then loosely by DFT, which in a few left the potential's cell as it was.", "In our tests the cohesive energies of 22 transition metals missed by 0.4 eV per atom on average, and a compound carries its elements' errors in proportion.", "The states at the Fermi level are averaged over about 0.1 eV.", "A label such as Y1 counts that element's sites, in the structure's order.", "The formation energy is relative to hcp Y (ferromagnetic in r²SCAN, unlike the real metal; the moments lower that metal by about 40 meV per Y atom), fcc Pd (ferromagnetic in r²SCAN, unlike the real metal; the moments lower that metal by about 10 meV per Pd atom) and diamond Si.", "Our list of phases has no other structure of this formula, so none was compared."], "structure": {"cell": {"a": 10.522, "b": 4.255, "c": 13.674, "beta": 110.41}, "sites": [["Y", "4i", 0.0283, 0, 0.3774], ["Y", "4i", 0.1037, 0, 0.9231], ["Y", "4i", 0.2434, 0, 0.2261], ["Pd", "4i", 0.2538, 0, 0.5974], ["Si", "4i", 0.3766, 0, 0.4553], ["Si", "4i", 0.3881, 0, 0.9243], ["Si", "4i", 0.4608, 0, 0.7696]], "relaxed_in": "r²SCAN", "before_relaxation": {"source": "a calculated one from the Alexandria database", "space_group": "C2/m", "cell": {"a": 10.551, "b": 4.26, "c": 13.667, "beta": 110.3}, "sites": [["Y", "4i", 0.0263, 0, 0.3764], ["Y", "4i", 0.104, 0, 0.923], ["Y", "4i", 0.2426, 0, 0.2257], ["Pd", "4i", 0.2552, 0, 0.5963], ["Si", "4i", 0.3771, 0, 0.455], ["Si", "4i", 0.3883, 0, 0.9248], ["Si", "4i", 0.4622, 0, 0.7699]]}}, "values": {"formation_energy_eV_per_atom": -0.965, "energy_above_hull_meV_per_atom": 0, "cohesive_energy_eV_per_atom": 5.32, "band_gap_eV": 0.0, "states_at_fermi_level_per_eV_per_atom": 0.45, "unenhanced_sommerfeld_coefficient_mJ_per_K2_per_mol_of_atoms": 1.07, "density_g_per_cm3": 5.3, "volume_Å3_per_atom": 20.49, "magnetic_order": "none", "dimensions_of_bonding": 3, "is_polar": false, "nearest_neighbours_Å": {"Si–Si": 2.45, "Pd–Si": 2.5, "Y–Si": 2.95}, "neighbours": {"Y1": "6 Si (2 at 2.96, 2 at 3.03 and 2 at 3.07 Å), 4 Pd (2 at 3.06, 1 at 3.10 and 1 at 3.11 Å) and 4 Y (1 at 3.56, 1 at 3.60 and 2 at 3.67 Å) [1 more Si at 3.44 Å]", "Y2": "7 Si at 2.96 to 3.11 Å and 6 Y at 3.51 to 3.73 Å", "Y3": "6 Si (3 at 2.95, 2 at 3.04 and 1 at 3.09 Å), 2 Pd at 3.21 Å and 6 Y at 3.51 to 3.68 Å", "Pd": "4 Si (2 at 2.50, 1 at 2.59 and 1 at 2.68 Å) and 6 Y at 3.06 to 3.21 Å", "Si1": "1 Si at 2.45 Å, 3 Pd (2 at 2.50 and 1 at 2.68 Å) and 5 Y (1 at 2.95, 2 at 3.03 and 2 at 3.07 Å) [1 more Y at 3.44 Å]", "Si2": "2 Si at 2.49 and 2.54 Å (103° apart) and 7 Y at 2.95 to 3.11 Å", "Si3": "1 Si at 2.49 Å, 1 Pd at 2.59 Å (Si–Si–Pd 111°) and 7 Y at 2.96 to 3.09 Å"}, "shortest_distances_of_other_pairs_Å": {"Pd–Pd": 3.39}, "lowest_mixture_of_other_formulas": [{"formula": "YSi", "space_group": "Cmcm", "share_of_atoms": 0.571, "formation_energy_eV_per_atom": -0.9, "structure_is_from": "the Materials Project"}, {"formula": "YPdSi", "space_group": "Pmmn", "share_of_atoms": 0.429, "formation_energy_eV_per_atom": -1.052, "structure_is_from": "the Materials Project"}], "energy_above_that_mixture_meV_per_atom": 0}, "notes_on_the_results": {"notes": ["The relaxed crystal is itself among the listed phases, one from Alexandria.", "No lower state came from starting with parallel or opposed spins."]}, "run_times": {"relaxation_and_ground_state": ["The learned potential PET-MAD, first guess at the structure, which DFT may not use (14 atoms): 9 s on 4 vCPUs (AMD EPYC).", "r²SCAN single point, 2 runs (14 atoms): 16 s (128 k-points, light settings) and 32 s (36 k-points, spin-polarised) on 4 vCPUs (AMD EPYC).", "r²SCAN single point, 10 runs: from 7 s (14 atoms, 160 k-points, light settings) to 37 s (14 atoms, 128 k-points, spin-polarised, light settings) on 16 vCPUs (AMD EPYC), summing to 3.8 min.", "r²SCAN relaxation (14 atoms, 144 k-points, 6 steps): 19 s on 16 vCPUs (AMD EPYC).", "r²SCAN single point with band energies (14 atoms, 180 k-points, bands at 236 k-points): 23 s on 16 vCPUs (AMD EPYC).", "Together these used 76 vCPU-minutes."]}}